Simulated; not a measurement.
{"formula": "Sr6InSi2", "space_group": "Immm", "property": "magnetic ground state among collinear orders", "method": {"name": "r²SCAN", "program": "dft", "known_error": "On metals with no moment on V to Ni or in an f shell in our tests, it told rightly whether a magnet has a net moment or is an antiferromagnet in 4 of 7, gave moments to 7 of 18 that have no magnetic order, and made weak magnets' moments several times too large. Its competing phases and elements may have used any of our builds. Put on one zero, their energies agreed within 0.13 meV per atom in nine of ten, but about one magnetic run in fifty ended in another state."}, "notes": ["The moments are spins alone, and a site's is that within a sphere whose radius is about 0.4 of its atom's shortest bond.", "A label such as Sr1 counts that element's sites, in the structure's order.", "The polarisation is averaged over about 0.1 eV."], "caution": "Some of these results are doubtful; see the notes after them.", "structure": {"cell": {"a": 10.576, "b": 10.862, "c": 11.458}, "sites": [["Sr", "8l", 0, 0.1935, 0.2459], ["Sr", "8m", 0.3202, 0, 0.3343], ["Sr", "8n", 0.2788, 0.1794, 0], ["In", "2a", 0, 0, 0], ["In", "2c", 0.5, 0.5, 0], ["Si", "4g", 0, 0.3289, 0], ["Si", "4j", 0.5, 0, 0.1062]], "relaxed_in": "r²SCAN", "starting_structure": "a calculated one from the Alexandria database"}, "values": {"magnetic_order": "ferromagnetic", "kind_of_order_is_decided_in_this_method": true, "net_moment_μB_per_formula_unit": 1.65, "magnetisation_T": 0.058, "site_moments_μB": {"Sr1": 0.07, "Sr2": 0.05, "Sr3": 0.05, "In1": 0.06, "In2": 0.13, "Si1": 0.03}, "spin_polarisation_at_fermi_level_percent": 58, "list_of_orders": [{"order": "parallel spins", "energy_meV_per_magnetic_atom": 0}, {"order": "spins opposed in half of the In1–In2 pairs at 7.56 Å", "energy_meV_per_magnetic_atom": 34}, {"order": "no moments", "energy_meV_per_magnetic_atom": 89}]}, "ground_state": {"method": "r²SCAN", "program": "dft", "energy_above_hull_meV_per_atom": 54}, "notes_on_the_results": {"notes": ["By their coarse meshes of k-points, the list's energies can be several meV off.", "DFT often gives a metal weak moments that the real one lacks, so this one's may not be real.", "This is the lowest state found from four collinear starts. The list's distances and energies, per magnetic atom, are from rougher runs with fewer k-points, on the structure relaxed from parallel spins. With the two compared states relaxed and with the full k-points, the best other state lies 28 meV per magnetic atom higher. Most of the moment lies outside the spheres of the atoms that count as magnetic, so these energies aren't couplings between those atoms' spins. The atoms that count as magnetic here are 1/3 of the Sr and half of the In."]}}